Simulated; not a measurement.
{"formula": "TiRh3", "space_group": "Pm-3m", "property": "sound speeds, the Debye temperature, and rough estimates of the thermal conductivity", "method": {"name": "Christoffel's equation for sound, starting from the crystal as relaxed in r²SCAN+D4", "program": "dft", "run_in": "r²SCAN+D4", "by_quantity": ["Debye temperature, longitudinal speed of sound, transverse speed of sound: r²SCAN+D4, from the elastic constants"], "in_general": "The elastic constants, from strained cells in the ground state's own method, give the speeds and the Debye temperature. Cahill's model gives the conductivity of a glass, and Slack's formula a rough one for the crystal, with no scattering calculated and the anharmonicity guessed from Poisson's ratio. In our test on 51 measured crystals, with r²SCAN's elastic constants, Slack's was typically off by a factor of 2.6, either way. The ground state's own program gives the stresses. Our own scripts fit the elastic constants to them, and apply the published formulas."}, "structure": {"cell": {"a": 3.81}, "sites": [["Ti", "1a", 0, 0, 0], ["Rh", "3c", 0, 0.5, 0.5]], "relaxed_in": "r²SCAN+D4", "starting_structure": "a measured one from the Crystallography Open Database"}, "values": {"longitudinal_sound_speed_of_a_polycrystal_in_km/s": 6.49, "shear_sound_speed_of_a_polycrystal_in_km/s": 3.66, "Debye_mean_of_the_sound_speeds_in_km/s": 4.04, "highest_sound_speed_in_any_direction_in_km/s": 6.89, "lowest_sound_speed_in_any_direction_in_km/s": 3.01, "acoustic_impedance_of_a_polycrystal_in_MRayl": 69.5, "Debye_temperature_from_the_elastic_constants_in_K": 501, "least_lattice_thermal_conductivity_at_300_K_by_Cahill's_model_in_W/(m_K)": 1.12, "lattice_thermal_conductivity_at_300_K_by_Slack's_formula_in_W/(m_K)": null}, "notes_on_the_results": {"notes": ["Sound, from the elastic constants by the DFT code's r²SCAN+D4: in a polycrystal 6.49 km/s lengthwise and 3.66 in shear, from a bulk modulus of 260 GPa, a shear modulus of 143 GPa and a density of 10.71 g/cm³. Its acoustic impedance is 69.5 MRayl.", "The three waves' speeds in km/s are 6.03, 4.17 and 4.17 along a. Over all directions they range from 3.01 to 6.89.", "Debye temperature: 501 K, from a mean speed of 4.04 km/s, which is over the single crystal's directions and weights the slowest waves most.", "Cahill's model gives 1.12 W/(m K) at 300 K for the conductivity that its lattice would have as a glass, which is roughly the least that it could have.", "In r²SCAN+D4 it is a metal, whose electrons carry and scatter heat, so Slack's estimate is left out.", "A scan of these strained cells with the program dftd4 found no sharp step in D4."]}, "run_times": {"this_calculation": ["r²SCAN+D4 relaxation in a fixed cell for the elastic constants, 3 runs (4 atoms, 19×19×19 k-mesh, 1 step): 3 to 16 s each on 16 vCPUs, summing to 31 s.", "dftd4, D4 dispersion coefficients under strain (4 atoms): 1 s on 4 vCPUs (AMD EPYC).", "Together these used 8.3 vCPU-minutes."]}}